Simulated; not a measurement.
{"formula": "KMgPO4·6H2O", "space_group": "Pmn2_1", "property": "electric field gradients and quadrupole couplings", "method": {"name": "r²SCAN+rVV10", "program": "dft", "known_error": "In our tests on 74 crystals, 83 quadrupole couplings of various elements lay typically 10% from the measured ones, and within 25% four times in five, though small ones can be far off."}, "notes": ["The gradients are for atoms at rest. Vzz is the tensor's principal value of largest size. A coupling is the size of eQVzz/h, for the isotope's tabulated quadrupole moment Q (Stone, IAEA, INDC(NDS)-0833, 2021). A site's number counts its element's sites in the structure's order.", "Our tests had no ²H. Where water or a CH₃, NH₃ or NH₄ group turns, a measured coupling is an average, and can be far smaller.", "The remaining notes are on the crystal's structure and ground state.", "The gap in r²SCAN+rVV10 is typically 20 to 30% too narrow, by our tests."], "caution": "Some of these results are doubtful; see the notes after them.", "structure": {"cell": {"a": 6.814, "b": 6.1, "c": 11.001}, "sites": [["K", "2a", 0, 0.1338, 0.0066], ["Mg", "2a", 0, 0.1191, 0.3537], ["H", "2a", 0, 0.6682, 0.3883], ["H", "2a", 0, 0.7698, 0.5212], ["H", "4b", 0.1181, 0.5018, 0.2352], ["H", "4b", 0.204, 0.2864, 0.5458], ["H", "4b", 0.1757, 0.6782, 0.9251], ["H", "4b", 0.1783, 0.8824, 0.7085], ["H", "4b", 0.2497, 0.1297, 0.7192], ["P", "2a", 0, 0.5002, 0.7277], ["O", "2a", 0, 0.4365, 0.275], ["O", "2a", 0, 0.5179, 0.8669], ["O", "2a", 0, 0.7316, 0.6693], ["O", "2a", 0, 0.8065, 0.4331], ["O", "4b", 0.186, 0.3791, 0.6841], ["O", "4b", 0.206, 0.0241, 0.2286], ["O", "4b", 0.2288, 0.2206, 0.4646]], "relaxed_in": "r²SCAN+rVV10", "starting_structure": "a measured one from the Crystallography Open Database"}, "values": {"sites": {"K": {"Vzz_1e21_V_per_m2": -2.07, "asymmetry": 0.43, "isotope": "39K", "quadrupole_coupling_size_MHz": 3.02, "highest_NQR_line_MHz": 1.56}, "Mg": {"Vzz_1e21_V_per_m2": 0.84, "asymmetry": 0.44, "Vzz_axis": "towards a neighbouring O", "isotope": "25Mg", "quadrupole_coupling_size_MHz": 4.06, "highest_NQR_line_MHz": 1.18}, "H1": {"Vzz_1e21_V_per_m2": 3.59, "asymmetry": 0.13, "isotope": "2H", "quadrupole_coupling_size_MHz": 0.248, "highest_NQR_line_MHz": 0.194}, "H2": {"Vzz_1e21_V_per_m2": 2.81, "asymmetry": 0.16, "isotope": "2H", "quadrupole_coupling_size_MHz": 0.194, "highest_NQR_line_MHz": 0.154}, "H3": {"Vzz_1e21_V_per_m2": 2.68, "asymmetry": 0.14, "isotope": "2H", "quadrupole_coupling_size_MHz": 0.185, "highest_NQR_line_MHz": 0.145}, "H4": {"Vzz_1e21_V_per_m2": 2.83, "asymmetry": 0.12, "isotope": "2H", "quadrupole_coupling_size_MHz": 0.196, "highest_NQR_line_MHz": 0.153}, "H5": {"Vzz_1e21_V_per_m2": 2.81, "asymmetry": 0.14, "isotope": "2H", "quadrupole_coupling_size_MHz": 0.194, "highest_NQR_line_MHz": 0.152}, "H6": {"Vzz_1e21_V_per_m2": 2.67, "asymmetry": 0.16, "isotope": "2H", "quadrupole_coupling_size_MHz": 0.185, "highest_NQR_line_MHz": 0.146}, "H7": {"Vzz_1e21_V_per_m2": 2.93, "asymmetry": 0.13, "isotope": "2H", "quadrupole_coupling_size_MHz": 0.203, "highest_NQR_line_MHz": 0.159}, "P": {"Vzz_1e21_V_per_m2": -0.79, "asymmetry": 0.78}, "O1": {"Vzz_1e21_V_per_m2": -10.9, "asymmetry": 0.85, "isotope": "17O", "quadrupole_coupling_size_MHz": 6.74, "highest_NQR_line_MHz": 1.83}, "O2": {"Vzz_1e21_V_per_m2": 7.98, "asymmetry": 0.09, "isotope": "17O", "quadrupole_coupling_size_MHz": 4.94, "highest_NQR_line_MHz": 1.48}, "O3": {"Vzz_1e21_V_per_m2": 8.13, "asymmetry": 0.01, "isotope": "17O", "quadrupole_coupling_size_MHz": 5.03, "highest_NQR_line_MHz": 1.51}, "O4": {"Vzz_1e21_V_per_m2": -13.5, "asymmetry": 0.75, "isotope": "17O", "quadrupole_coupling_size_MHz": 8.33, "highest_NQR_line_MHz": 2.3}, "O5": {"Vzz_1e21_V_per_m2": 8.09, "asymmetry": 0.2, "isotope": "17O", "quadrupole_coupling_size_MHz": 5.01, "highest_NQR_line_MHz": 1.49}, "O6": {"Vzz_1e21_V_per_m2": -11.7, "asymmetry": 0.79, "isotope": "17O", "quadrupole_coupling_size_MHz": 7.27, "highest_NQR_line_MHz": 1.99}, "O7": {"Vzz_1e21_V_per_m2": -11.7, "asymmetry": 0.78, "isotope": "17O", "quadrupole_coupling_size_MHz": 7.25, "highest_NQR_line_MHz": 1.99}}}, "ground_state": {"method": "r²SCAN+rVV10", "program": "dft", "energy_above_hull_meV_per_atom": 0, "magnetic_order": "none"}, "notes_on_the_results": {"notes": ["Where the asymmetry is near 1, Vzz's sign and axis say little."]}, "run_times": {"this_property": ["r²SCAN+rVV10 single point with electric field gradients (50 atoms, 90 k-points): 18 s on 16 vCPUs (AMD EPYC)."]}}